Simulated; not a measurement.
{"formula": "Ti4VZn", "space_group": "C2/m", "property": "relaxed structure and formation energy", "method": {"name": "r²SCAN", "program": "dft", "known_error": "On magnetic metals in our tests, it missed measured formation enthalpies by 0.08 eV per atom and volumes by 2% on average. Its competing phases and elements may have used any of our builds. Put on one zero, their energies agreed within 0.13 meV per atom in nine of ten, but about one magnetic run in fifty ended in another state."}, "notes": ["A learned potential took the relaxation's first steps, and DFT finished it. No distortion of lower symmetry was looked for, except any that an order of spins or orbitals brings, so the crystal may be unstable against one.", "The hull is built from a list of measured and predicted phases of these elements, in the same method. Most of those were relaxed by a learned potential and then loosely by DFT, which in a few left the potential's cell as it was.", "In our tests the cohesive energies of 22 transition metals missed by 0.4 eV per atom on average, and a compound carries its elements' errors in proportion.", "The states at the Fermi level are averaged over about 0.1 eV.", "A label such as Ti1 counts that element's sites, in the structure's order.", "The formation energy is relative to ω-Ti (lower in r²SCAN than its usual form), bcc V and hcp Zn.", "Our list of phases has no other structure of this formula, so none was compared.", "r²SCAN can give a metal moments that are too large, or that the real one lacks, and can choose the wrong order."], "values": {"formation_energy_eV_per_atom": -0.077, "energy_above_hull_meV_per_atom": 17, "cohesive_energy_eV_per_atom": 4.22, "band_gap_eV": 0.0, "states_at_fermi_level_per_eV_per_atom": 0.71, "unenhanced_sommerfeld_coefficient_mJ_per_K2_per_mol_of_atoms": 1.68, "density_g_per_cm3": 5.22, "volume_Å3_per_atom": 16.33, "magnetic_order": "antiferromagnetic", "kind_of_order_is_decided_in_this_method": true, "net_moment_μB_per_formula_unit": 0.0, "dimensions_of_bonding": 3, "is_polar": false, "nearest_neighbours_Å": {"Ti–V": 2.73, "Ti–Zn": 2.76}, "neighbours": {"Ti1": "2 V at 2.77 Å, 2 Zn at 2.77 Å and 9 Ti at 2.77 to 3.38 Å", "Ti2": "2 V at 2.73 Å, 2 Zn at 2.76 Å and 9 Ti at 2.81 to 3.38 Å", "V": "8 Ti (4 at 2.73 and 4 at 2.77 Å), 2 Zn at 3.05 Å and 2 V at 3.12 Å", "Zn": "8 Ti (4 at 2.76 and 4 at 2.77 Å), 2 V at 3.05 Å and 2 Zn at 3.12 Å"}, "lowest_mixture_of_other_formulas": [{"formula": "Ti2Zn", "space_group": "I4/mmm", "share_of_atoms": 0.5, "formation_energy_eV_per_atom": -0.18, "structure_is_from": "the Materials Project"}, {"formula": "TiV2", "space_group": "I4/mmm", "share_of_atoms": 0.25, "formation_energy_eV_per_atom": -0.016, "structure_is_from": "Alexandria"}, {"formula": "Ti", "share_of_atoms": 0.25}], "energy_above_that_mixture_meV_per_atom": 17}, "structure": {"cell": {"a": 10.763, "b": 3.116, "c": 6.099, "beta": 106.6}, "sites": [["Ti", "4i", 0.3343, 0, 0.1654], ["Ti", "4i", 0.338, 0, 0.6726], ["V", "2a", 0, 0, 0], ["Zn", "2c", 0, 0, 0.5]], "relaxed_in": "r²SCAN", "before_relaxation": {"source": "a calculated one from the Alexandria database", "space_group": "C2/m", "cell": {"a": 11.189, "b": 2.952, "c": 6.093, "beta": 106.32}, "sites": [["Ti", "4i", 0.3358, 0, 0.1633], ["Ti", "4i", 0.3423, 0, 0.6808], ["V", "2a", 0, 0, 0], ["Zn", "2c", 0, 0, 0.5]]}}, "run_times": {"relaxation_and_ground_state": ["The learned potential PET-OMat, first guess at the structure, which DFT may not use (6 atoms): 11 s on 4 vCPUs (AMD EPYC).", "r²SCAN single point, 10 runs (6 atoms): from 12 s (392 k-points, light settings) to 35 s (432 k-points, spin-polarised, light settings) on 4 vCPUs (Intel Xeon), summing to 4.0 min.", "r²SCAN single point, 12 runs (spin-polarised): from 7 s (12 atoms, 196 k-points, light settings) to 44 s (24 atoms, 144 k-points, light settings) on 16 vCPUs (AMD EPYC), summing to 3.8 min.", "r²SCAN relaxation, 2 runs (spin-polarised): 16 s (6 atoms, 450 k-points, 7 steps) and 17 s (12 atoms, 210 k-points, 5 steps) on 16 vCPUs (AMD EPYC).", "r²SCAN single point with band energies (12 atoms, 480 k-points, bands at 634 k-points, spin-polarised): 54 s on 16 vCPUs (AMD EPYC).", "Together these used 1.7 vCPU-hours."]}}